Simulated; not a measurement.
{"formula": "Ba8Ir2Au", "space_group": "C2/m", "property": "electric field gradients and quadrupole couplings", "method": {"name": "r²SCAN", "program": "dft", "known_error": "These runs use's own PAW data, which differ from the ground state's."}, "notes": ["The gradients are for atoms at rest. Vzz is the tensor's principal value of largest size. A coupling is the size of eQVzz/h, for the isotope's tabulated quadrupole moment Q (Stone, IAEA, INDC(NDS)-0833, 2021). A site's number counts its element's sites in the structure's order.", "Spin–orbit coupling is left out, which can move the gradients at and beside Ir and Au. In our tests it moved some heavy elements' by next to nothing, and Bi's in Bi₂Se₃ by over half."], "caution": "Some of these results are doubtful; see the notes after them.", "values": {"sites": {"Ba1": {"Vzz_1e21_V_per_m2": -8.66, "asymmetry": 0.33, "isotope": "137Ba", "quadrupole_coupling_size_MHz": 49.4, "highest_NQR_line_MHz": 25.2}, "Ba2": {"Vzz_1e21_V_per_m2": -8.64, "asymmetry": 0.85, "isotope": "137Ba", "quadrupole_coupling_size_MHz": 49.3, "highest_NQR_line_MHz": 27.5}, "Ba3": {"Vzz_1e21_V_per_m2": -7.78, "asymmetry": 0.34, "isotope": "137Ba", "quadrupole_coupling_size_MHz": 44.4, "highest_NQR_line_MHz": 22.6}, "Ir": {"Vzz_1e21_V_per_m2": -11.3, "asymmetry": 0.33, "isotope": "191Ir", "quadrupole_coupling_size_MHz": 222, "highest_NQR_line_MHz": 113}, "Au": {"Vzz_1e21_V_per_m2": 7.85, "asymmetry": 0.3, "Vzz_axis": "at 16° to its shortest bond (to Ba)", "isotope": "197Au", "quadrupole_coupling_size_MHz": 104, "highest_NQR_line_MHz": 52.7}}}, "structure": {"cell": {"a": 14.46, "b": 11.078, "c": 6.624, "beta": 91.88}, "sites": [["Ba", "4i", 0.184, 0, 0.7371], ["Ba", "4i", 0.3992, 0, 0.2521], ["Ba", "8j", 0.1103, 0.2333, 0.2385], ["Ir", "4i", 0.3834, 0, 0.7541], ["Au", "2a", 0, 0, 0]], "relaxed_in": "r²SCAN", "starting_structure": "a calculated one from the Alexandria database"}, "ground_state": {"method": "r²SCAN", "program": "dft", "energy_above_hull_meV_per_atom": null, "magnetic_order": "none"}, "notes_on_the_results": {"notes": ["By Löwdin's projections in the DFT code, Au's d orbitals hold 9.72 electrons, and dxy + dx²−y² − (dxz + dyz)/2 − dz² is +0.02, with z along the axis of Vzz. These counts move charge from anions to cations, so they compare only between sites with like neighbours, and to about 0.03 electron. A positive imbalance makes Vzz more positive, but uneven p orbitals, which aren't counted, often outweigh it.", "The gradient at Au is less sure than the known error says. Those of linear gold(I) were 11 to 38% too small, and those of square-planar gold(III) up to 1.9 mm/s off, most of all where the measured one is near zero.", "The gradient at Ir is less sure than the known error says.", "At Ba1, Ba2, Ba3 and Ir, a coarser mesh of k-points may change the gradient by up to a quarter, or by 0.04 × 10²¹ V/m² where it is small.", "Where the asymmetry is near 1, Vzz's sign and axis say little.", "The remaining notes are on the crystal's structure and ground state.", "We don't give the energy above the hull, which is in doubt."]}, "run_times": {"this_property": ["r²SCAN single point with electric field gradients (11 atoms, 336 k-points): 3.2 min on 4 vCPUs (Intel Xeon).", "r²SCAN single point with electric field gradients on a coarser k-mesh as a check (11 atoms, 192 k-points): 1.8 min on 4 vCPUs (Intel Xeon).", "r²SCAN single point (11 atoms, 192 k-points): 19 s on 16 vCPUs (AMD EPYC).", "Together these used 25 vCPU-minutes."]}}